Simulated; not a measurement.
{"formula": "HfCo4P2", "space_group": "P4_2/mnm", "property": "a calculation that gave no result", "of": {"calculation": "magnetocrystalline anisotropy", "settings": {"functional": "r2SCAN", "self-consistent": false}}, "method": {"name": "magnetocrystalline anisotropy, for the crystal as relaxed in r²SCAN", "program": "dft"}, "notes": ["The remaining notes are on the crystal's structure and ground state.", "r²SCAN puts the magnetic metals Cr, Fe and Co too low in energy beside many of their compounds, so one that has been made can seem unstable, most of all where that element is among its competing phases.", "r²SCAN can give a metal moments that are too large, or that the real one lacks, and can choose the wrong order."], "structure": {"cell": {"a": 6.857, "c": 3.522}, "sites": [["Hf", "2a", 0, 0, 0], ["Co", "8i", 0.1636, 0.5793, 0], ["P", "4f", 0.2784, 0.2784, 0]], "relaxed_in": "r²SCAN", "starting_structure": "a calculated one, made by putting other elements into a structure from the Materials Project or the Crystallography Open Database and relaxing it with the learned potential PET-OMat"}, "ground_state": {"method": "r²SCAN", "program": "dft", "energy_above_hull_meV_per_atom": 66, "magnetic_order": "antiferromagnetic"}, "notes_on_the_results": {"notes": ["The anisotropy is not settled, since the spins' response to spin–orbit coupling comes out unstable. An unstable response may be the method's fault, or the calculated collinear order may be no minimum."]}, "run_times": {"this_calculation": ["r²SCAN single point with force-theorem magnetic anisotropy, stopped by an error, 3 runs (14 atoms, 256 k-points, spin-polarised): 54 s to 1.9 min each on 16 vCPUs, summing to 4.0 min."]}}